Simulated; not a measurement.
{"formula": "NaBaCrH6", "space_group": "F-43m", "property": "magnetocrystalline anisotropy and orbital moments", "method": {"name": "r²SCAN with spin–orbit coupling, in the projected form, by second variation", "program": "dft", "known_error": "On insulators with first-row d³ or high-spin d⁵ ions in our tests, it missed the measured anisotropy by up to 0.35 meV per magnetic atom. On eight of those in the DFT code, second variation missed by up to 0.13 meV, which was half of that crystal's measured value, and gave the wrong sign for one with a tiny anisotropy. r²SCAN has no unique form for spins that can tilt. On 60 random magnets with small cells, in the DFT code but with older PAW data and coarser k-meshes, the spin–orbit part in its multicollinear form, which we trust less, differed from the projected form's by a median of 21%, and had the other sign for 6. In the projected form, second variation came within 10% of self-consistent runs for 56 of the 58 of those that had both."}, "notes": ["The anisotropy is for 0 K, and includes the dipolar energy. We haven't tested the orbital moments against measurements.", "The remaining notes are on the crystal's structure and ground state.", "r²SCAN can choose the wrong magnetic order, or give one to a crystal that really has none."], "caution": "Some of these results are doubtful; see the notes after them.", "values": {"anisotropy_constant_MJ_per_m3": -0.0009, "anisotropy_energy_meV_per_magnetic_atom": -0.0007, "easy_plane_at_right_angles_to": "c", "direction_is_clear_of_the_known_error": false, "orbital_moments_μB": {"spins along c": {"Cr": -0.016}, "spins along a": {"Cr": -0.016}}}, "structure": {"cell": {"a": 7.803}, "sites": [["Na", "4a", 0, 0, 0], ["Ba", "4b", 0.5, 0.5, 0.5], ["Cr", "4c", 0.25, 0.25, 0.25], ["H", "24g", 0.0292, 0.25, 0.25]], "relaxed_in": "r²SCAN", "starting_structure": "a calculated one, made by putting other elements into a structure from the Materials Project or the Crystallography Open Database and relaxing it with the learned potential PET-OMat"}, "ground_state": {"method": "r²SCAN", "program": "dft", "energy_above_hull_meV_per_atom": 0, "magnetic_order": "antiferromagnetic"}, "notes_on_the_results": {"notes": ["In the calculated order, spins are opposed in 2/3 of the Cr–Cr pairs at 5.52 Å and in none at 7.80 Å. The real crystal's pattern can be another.", "Spin–orbit coupling is added to the collinear state by second variation. In r²SCAN the spin moments within atomic spheres are Cr ±2.06 μB. Without spin–orbit coupling, and on a rough k-mesh, the gap is about 3.2 eV.", "The spins come out lying in the plane at right angles to c. Along c they cost 0.0007 meV per magnetic atom more, so K = −0.0009 MJ/m³. K is less than semilocal functionals usually miss by in an insulator, so which direction is easier isn't settled. The order has less symmetry than the crystal, and this is for the domain whose spins are reversed by the shortest step along [011] and kept by that along [110].", "In meV per magnetic atom, the energy along a less that along c is made of +0.0117 from spin–orbit coupling in second variation and −0.0124 from the dipolar fields between the atoms (without a sample's shape). Half the change in each element's spin–orbit energy is Na +0.0000, Ba +0.0108, Cr +0.0006, H +0.0000. That splits what two elements cause together equally between them, and would add up to the first part if second order were exact.", "Orbital moments are means over a site's atoms, projected on orthogonalised (Löwdin) atomic orbitals, in second variation, and positive where parallel to the atom's spin.", "The dipolar part is summed over the spin density of the run without spin–orbit coupling. It leaves out each atom's field on itself, taking an atom to be all the points that lie nearest to it.", "In its projected form, r²SCAN sees the spin density only along the direction that is being tested, so a tilt of the spins away from that direction has no exchange field.", "The finest k-mesh has 256 points, with a smearing of 0.05 eV. The directions are compared by their free energies at that smearing. The PAW data and the cutoff, of 561 eV, are the defaults of the DFT code.", "The remaining notes are on the crystal's structure and ground state.", "Without a U, the gap in r²SCAN of a compound with moments on an open d shell can be several times too narrow."]}, "run_times": {"this_property": ["r²SCAN single point (18 atoms, 32 k-points, spin-polarised): 13 s on 4 vCPUs (Intel Xeon).", "NumPy and SciPy, dipolar sum over the spin density: 10 s on 4 vCPUs (Intel Xeon).", "r²SCAN single point with force-theorem magnetic anisotropy, continued from the converged state, 2 runs (18 atoms, 32 k-points, spin-polarised): 34 s and 78 s (256-point k-mesh for the non-self-consistent bands) on 4 vCPUs (Intel Xeon).", "Together these used 9.0 vCPU-minutes."]}}